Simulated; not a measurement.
{"formula": "LiTaO3", "space_group": "R3c", "property": "electric field gradients and quadrupole couplings", "method": {"name": "r²SCAN", "program": "dft", "known_error": "In our tests on 74 crystals, 83 quadrupole couplings of various elements lay typically 10% from the measured ones, and within 25% four times in five, though small ones can be far off."}, "notes": ["The gradients are for atoms at rest. Vzz is the tensor's principal value of largest size. A coupling is the size of eQVzz/h, for the isotope's tabulated quadrupole moment Q (Stone, IAEA, INDC(NDS)-0833, 2021).", "Spin–orbit coupling is left out, which can move the gradients at and beside Ta. In our tests it moved some heavy elements' by next to nothing, and Bi's in Bi₂Se₃ by over half.", "The remaining notes are on the crystal's structure and ground state.", "In a wide-gap oxide of Ti, V, Nb, Ta, Mo or W, the gap in r²SCAN is typically 0 to 15% below the measured edge of absorption, by our tests.", "With spin–orbit coupling a gap in r²SCAN is usually too narrow, so it needn't be nearer the real one than the gap without."], "caution": "The crystal's structure or ground state is in some doubt; see the notes after the results.", "structure": {"cell": {"a": 5.137, "c": 13.801}, "sites": [["Li", "6a", 0, 0, 0], ["Ta", "6a", 0, 0, 0.2169], ["O", "18b", 0.0472, 0.3437, 0.2857]], "relaxed_in": "r²SCAN", "starting_structure": "a measured one from the Crystallography Open Database"}, "values": {"sites": {"Li": {"Vzz_1e21_V_per_m2": 0.084, "asymmetry": 0.0, "Vzz_axis": "along c", "isotope": "7Li", "quadrupole_coupling_size_MHz": 0.081, "highest_NQR_line_MHz": 0.041}, "Ta": {"Vzz_1e21_V_per_m2": 4.15, "asymmetry": 0.0, "isotope": "181Ta", "quadrupole_coupling_size_MHz": 318, "highest_NQR_line_MHz": 68.1}, "O": {"Vzz_1e21_V_per_m2": 2.1, "asymmetry": 0.7, "isotope": "17O", "quadrupole_coupling_size_MHz": 1.3, "highest_NQR_line_MHz": 0.361}}}, "ground_state": {"method": "r²SCAN", "program": "dft", "energy_above_hull_meV_per_atom": 0, "magnetic_order": "none"}, "notes_on_the_results": {"notes": ["The remaining notes are on the crystal's structure and ground state.", "Learned potentials relaxed some other structures of this formula and put them higher, and DFT didn't calculate them, so one may still be lower."]}, "run_times": {"this_property": ["r²SCAN single point with electric field gradients (10 atoms, 432 k-points): 12 s on 4 vCPUs (AMD EPYC)."]}}